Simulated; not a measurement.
{"formula": "Sr4Mg3In", "space_group": "P4/mmm", "property": "electric field gradients and quadrupole couplings", "method": {"name": "r²SCAN", "program": "dft", "known_error": "In our tests on 74 crystals, 83 quadrupole couplings of various elements lay typically 10% from the measured ones, and within 25% four times in five, though small ones can be far off."}, "notes": ["The gradients are for atoms at rest. Vzz is the tensor's principal value of largest size. A coupling is the size of eQVzz/h, for the isotope's tabulated quadrupole moment Q (Stone, IAEA, INDC(NDS)-0833, 2021). A site's number counts its element's sites in the structure's order.", "Spin–orbit coupling is left out, which can move the gradients at and beside In. In our tests it moved some heavy elements' by next to nothing, and Bi's in Bi₂Se₃ by over half."], "caution": "Some of these results are doubtful; see the notes after them.", "values": {"sites": {"Sr1": {"Vzz_1e21_V_per_m2": -1.36, "asymmetry": 0.0, "isotope": "87Sr", "quadrupole_coupling_size_MHz": 10.0, "highest_NQR_line_MHz": 1.67}, "Sr2": {"Vzz_1e21_V_per_m2": 0.29, "asymmetry": 0.0, "isotope": "87Sr", "quadrupole_coupling_size_MHz": 2.12, "highest_NQR_line_MHz": 0.353}, "Mg1": {"Vzz_1e21_V_per_m2": 0.06, "asymmetry": 0.0, "isotope": "25Mg", "quadrupole_coupling_size_MHz": 0.277, "highest_NQR_line_MHz": 0.083}, "Mg2": {"Vzz_1e21_V_per_m2": 0.22, "asymmetry": 0.0, "isotope": "25Mg", "quadrupole_coupling_size_MHz": 1.06, "highest_NQR_line_MHz": 0.318}, "In": {"Vzz_1e21_V_per_m2": -4.51, "asymmetry": 0.0, "Vzz_axis": "along c", "isotope": "115In", "quadrupole_coupling_size_MHz": 84.3, "highest_NQR_line_MHz": 14.0}}}, "structure": {"cell": {"a": 4.132, "c": 16.859}, "sites": [["Sr", "2g", 0, 0, 0.128], ["Sr", "2g", 0, 0, 0.3837], ["Mg", "1c", 0.5, 0.5, 0], ["Mg", "2h", 0.5, 0.5, 0.2547], ["In", "1d", 0.5, 0.5, 0.5]], "relaxed_in": "r²SCAN", "starting_structure": "a calculated one from the Alexandria database"}, "ground_state": {"method": "r²SCAN", "program": "dft", "energy_above_hull_meV_per_atom": 57, "magnetic_order": "none"}, "notes_on_the_results": {"notes": ["At In, a coarser mesh of k-points changes the gradient by 12%.", "By Löwdin's projections, In's p orbital along the axis of Vzz holds 0.93 electrons, and the two across it 0.72 each on average. These counts move charge from anions to cations, so they compare only between sites with like neighbours, and to about 0.03 electron. In our tests such counts followed large changes of a gradient, but not always those of about 10%.", "At Sr1, Sr2, Mg1 and Mg2, a coarser mesh of k-points may change the gradient by up to a quarter, or by 0.04 × 10²¹ V/m² where it is small."]}, "run_times": {"this_property": ["r²SCAN single point with electric field gradients (8 atoms, 1,452 k-points): 13 s on 16 vCPUs (AMD EPYC).", "r²SCAN single point with electric field gradients (8 atoms, 676 k-points): 21 s on 4 vCPUs (AMD EPYC).", "r²SCAN single point (8 atoms, 288 k-points): 17 s on 4 vCPUs (AMD EPYC).", "Together these used 6.0 vCPU-minutes."]}}